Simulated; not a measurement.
{"formula": "Zr5CuSb3", "space_group": "P6_3/mcm", "property": "Raman spectrum", "method": {"name": "harmonic modes at Γ, from force constants by perturbation theory in r²SCAN", "program": "The DFT code, with our own scripts for the modes and their symmetries", "known_error": "In our tests on 8 metals, half of 23 measured Raman lines were met within 2.1%, but three were 13 to 15% off."}, "notes": ["Only a few kinds of bond are examined in naming a mode's motion, so it may also stretch others.", "The lines' areas aren't calculated.", "The k-points can move a metal's low modes far: in our tests a denser mesh raised one by half in one metal, and made a large imaginary one real in another.", "The values leave out spin–orbit coupling."], "caution": "Some of these results are doubtful; see the notes after them.", "values": {"lines_allowed_by_symmetry": 10, "strongest_line_cm-1": null, "strongest_line_percent_of_area": null, "strongest_line_efficiency_1e-9_per_cm_per_sr": null, "total_efficiency_1e-9_per_cm_per_sr": null, "lines": [{"frequency_cm-1": 99, "symmetry": "E1g", "kinetic_energy_and_motion": "Sb 63%, Zr 37%"}, {"frequency_cm-1": 100, "symmetry": "E2g", "kinetic_energy_and_motion": "Sb 57%, Zr 43%"}, {"frequency_cm-1": 131, "symmetry": "A1g", "kinetic_energy_and_motion": "Sb 66%, Zr 34%"}, {"frequency_cm-1": 140, "symmetry": "E2g", "kinetic_energy_and_motion": "Sb 53%, Zr 47%"}, {"frequency_cm-1": 157, "symmetry": "E1g", "kinetic_energy_and_motion": "Zr 90%; stretches Zr–Sb"}, {"frequency_cm-1": 175, "symmetry": "E2g", "kinetic_energy_and_motion": "Zr 95%"}, {"frequency_cm-1": 178, "symmetry": "E2g", "kinetic_energy_and_motion": "Zr 56%, Sb 44%; stretches Zr–Sb"}, {"frequency_cm-1": 189, "symmetry": "E1g", "kinetic_energy_and_motion": "Zr 73%, Sb 27%; stretches Zr–Sb"}, {"frequency_cm-1": 201, "symmetry": "A1g", "kinetic_energy_and_motion": "Zr 66%, Sb 34%; stretches Zr–Sb"}, {"frequency_cm-1": 205, "symmetry": "E2g", "kinetic_energy_and_motion": "Zr 59%, Sb 41%; stretches Zr–Sb"}], "optical_modes_by_where_symmetry_allows_them": {"Raman": "2A1g + 3E1g + 5E2g", "infrared": "3A2u + 5E1u", "neither Raman nor infrared": "3A2g + B1g + 4B1u + 2B2g + 2B2u + 4E2u"}}, "structure": {"cell": {"a": 8.611, "c": 5.823}, "sites": [["Zr", "4d", "1/3", "2/3", 0], ["Zr", "6g", 0.2627, 0, 0.25], ["Cu", "2b", 0, 0, 0], ["Sb", "6g", 0.6145, 0, 0.25]], "relaxed_in": "r²SCAN", "starting_structure": "a calculated one from the Materials Project"}, "ground_state": {"method": "r²SCAN", "program": "dft", "energy_above_hull_meV_per_atom": 0, "magnetic_order": "none"}, "notes_on_the_results": {"notes": ["In r²SCAN the crystal has no gap, so any laser would be in resonance.", "A separate calculation of its harmonic spectrum, by frozen waves, found no imaginary mode at its own wavevectors."]}, "run_times": {"this_property": ["r²SCAN DFPT Γ-point phonons with their ground state (18 atoms, 324 k-points): 46 min on 16 vCPUs (AMD EPYC)."]}}